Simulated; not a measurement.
{"formula": "Na2PdO2", "space_group": "Immm", "property": "point defect", "of": {"defect": "Na vacancy"}, "method": {"name": "r²SCAN supercell at one k-point, searched from several starting structures in PBEsol, corrected for its size, and set against HSE06's band edges", "program": "VASP 6.6.1, with our DFT code for the band edges and the permittivity, and pydefect 0.10.1 for the correction", "known_error": "This sort of defect wasn't checked systematically, but donors' levels deeper than 0.1 eV were 0.4 eV from measured ones on average, and anion vacancies' 0.6 eV, and localised holes were up to 0.8 eV too deep; formation energies were 0.5 eV off for Schottky and Frenkel pairs, nearly all in halides, and a like calculation of neutral oxygen vacancies was 0.8 eV off."}, "notes": ["Charges from +1 to −1 were calculated, in a supercell of 60 atoms whose images lie 9.5 Å apart. There, at one mean-value k-point, away from Γ, VASP relaxed seven defect structures with PBEsol, and then, with r²SCAN, the best at each charge that the defect held. A relaxation stops, often at its first step in the second functional, once it is predicted to gain under 4 meV more in the first or 8 meV in the second, and that gain is counted. One that runs out of steps may have up to 50 meV left. The size correction (after Kumagai and Oba) uses a static permittivity of 5.4 to 10.6 by axis.", "In such a compound of Pd, HSE06's gap may be too wide as well as too narrow, and the levels' depths err with it. The edges' error also passes into the formation energies of charged states, and of those with a shallow or localised carrier.", "The remaining notes are on the crystal's structure and ground state.", "In our tests on compounds of Rh, Ir, Pd, Pt or Au with oxygen or a halogen, the gap in r²SCAN was typically 30 to 50% narrower than HSE06's, which may itself be too wide."], "caution": "Some of these results are doubtful; see the notes after them.", "structure": {"cell": {"a": 3.071, "b": 4.549, "c": 9.63}, "sites": [["Na", "4i", 0, 0, 0.3201], ["Pd", "2a", 0, 0, 0], ["O", "4j", 0.5, 0, 0.14]], "relaxed_in": "r²SCAN", "starting_structure": "a calculated one, made by putting other elements into a structure from the Materials Project or the Crystallography Open Database and relaxing it with the learned potential PET-OMat"}, "values": {"host_band_gap_eV": 3.11, "stable_charges": [0, -1], "further_charges_may_be_stable": true, "transition_levels": [{"charges": "0/-1", "above_valence_band_eV": 0.79, "below_conduction_band_eV": 2.32, "kind": "hole localised at the defect"}], "formation_energy_with_fermi_level_at_valence_band_top_eV": {"0": 1.17, "-1": 1.96}, "formation_energy_with_fermi_level_in_mid_gap_eV": 0.4, "growth_for_these_energies": {"favours_the_defect": "most", "chemical_potentials_from_elements_at_0_K_eV": {"Na": -1.74}, "in_equilibrium_with": ["solid Na₂PdO₃ (structure by analogy)", "solid Na₂Pd₃O₄ from the Materials Project"]}, "opposite_growth": {"chemical_potentials_from_elements_at_0_K_eV": {"Na": -0.98}, "in_equilibrium_with": ["elemental Pd", "solid Na₂O from the Materials Project"], "adds_to_formation_energy_eV": 0.76}, "unpaired_electrons": {"0": 1, "-1": 0}}, "ground_state": {"method": "r²SCAN", "program": "our DFT code", "energy_above_hull_meV_per_atom": 0, "magnetic_order": "none"}, "notes_on_the_results": {"notes": ["Aligned by the mean electrostatic potential, HSE06's valence-band top lies 0.90 eV below r²SCAN's, and its conduction-band bottom 0.65 eV above r²SCAN's, whose gap is 1.56 eV with the supercell's settings. Unless it is said below, a deep level stays put while those edges move, so its depth changes by that edge's shift.", "At the level (0/−1) the hole is localised on and around one Pd (one with 4 O neighbours). Its energy is taken from the orbital that it empties, in the distorted cell with that orbital filled, since r²SCAN would spread it out, and moves with the valence-band top from r²SCAN to HSE06. In our tests holes that spread this far over their neighbours came out 0.2 to 0.3 eV too deep in a cell of the usual size. It isn't known whether the defect can turn positive, since no starting structure put a second hole into the first one's distortion.", "At a charge of −1, its 4 nearest O (at first 2.31 Å away) move about 0.15 Å outwards. At a charge of 0 the defect has the localised hole. 26% of its orbital is on one Pd, with 24% on another Pd and 37% in all on three O, up to 4.7 Å away. The first Pd's 4 bonds to O, of 2.02 to 2.05 Å, shorten by between 0.00 and 0.06 Å.", "The following capture's numbers are only for information, and aren't settled, since the carrier is loosely trapped, and in GaN such a one's emission came out 0.8 eV too low. At a charge of 0 the defect can capture an electron from the conduction-band bottom, which frees 2.32 eV. The atoms then move, by 1.1 amu^½ Å in mass-weighted distance, and give 0.40 eV to phonons, so the emission peaks at 1.92 eV. Of that relaxation, 0.19 eV is the correction for the cell's size, mostly for the ions' polarisation beyond it. The motion and its forces are only those within the cell. By the forces that set off that motion, the phonons' mean energy is 62 meV, and so the Huang–Rhys factor is 6.5. That makes the band 0.37 eV wide at half its height in the cold, and 0.41 eV at 300 K. The two states' parabolas cross 2.3 eV up, which is the classical barrier to capture without light. Any error in HSE06's gap passes into these energies.", "Whether the perfect crystal traps a hole as deeply isn't known.", "O₂ is taken as no richer than at 1000 K and 1 bar, and all else is at 0 K. With the Fermi level less than 1.15 eV below the conduction-band bottom its energy is below zero, so it would form until it had pushed the Fermi level back."]}, "run_times": {"this_property": ["Our DFT code, r²SCAN single point (5 atoms, 135 k-points): 7 s on 4 vCPUs (Intel Xeon).", "Our DFT code, HSE06 single point with band energies (5 atoms, 135 k-points, bands at 7 k-points): 34 s on 16 vCPUs (Intel Xeon).", "Our DFT code, r²SCAN single point with band energies (5 atoms, 384 k-points, bands at 4 k-points): 8 s on 4 vCPUs (Intel Xeon).", "Our DFT code, r²SCAN DFPT Γ-point phonons, permittivity and Born charges with their ground state (5 atoms, 240 k-points, further k-points of its own for the field's response): 12 s on 16 vCPUs (Intel Xeon).", "pydefect, finite-size charge corrections, 13 runs: 2 to 3 s each on 4 vCPUs (AMD EPYC), summing to 27 s.", "Its runs, timed or not, include those on the perfect crystal, and any on an element, but not those behind its hull of competing phases."]}}